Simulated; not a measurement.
{"step": "CCHCHCHC* → CHCHCHC* + C*", "face": "γ-TiAl(110)", "about": "Part of a network of reactions for the thermal atomic layer deposition of TiAl on itself. The slab was cut from the crystal at rev-vdW-DF2's lattice (a = 2.808, c = 4.064 Å), and is 8.4 Å thick, with its lowest 57% of atoms held and Al outermost. Its indices are those of the usual four-atom cell, whose a is √2 times that one. In rev-vdW-DF2 it had the lowest surface energy, by only 1 to 3%, of 8 endings of 5 low-index faces that aren't polar, each in its smallest cell, at chemical potentials midway between those of the film's equilibria with its two neighbouring solids. In rev-vdW-DF2's tests of this slab with Cl, CO and an adatom, a finer k-mesh than the energies' moved an energy of adsorption by up to 0.02 eV (1.3%), a wider cell (where the site was the same) by 0.02 eV (1.4%), and more held layers by 0.09 eV (6.0%), where the percentages are of those energies' mean size. The film is taken to be this form of the crystal, though it may grow in another, or be amorphous. The clean slab has no moment in rev-vdW-DF2, but r²SCAN+rVV10 has a magnetic state that is 5 meV an atom lower, which isn't used.", "method": "Plane-wave PAW DFT in our DFT code. rev-vdW-DF2 made the structures and vibrations, from starts that learned potentials proposed, and r²SCAN+rVV10, optB88-vdW and RPBE are single points on those structures. optB88-vdW is close kin to rev-vdW-DF2, so their agreement shows little, and RPBE has no dispersion, so it binds large fragments too weakly. A star marks what is adsorbed. Each fragment is alone in its cell on a clean face, where a film that grows is crowded and rough. Energies are electronic, with no zero-point energy unless they say so. The slab is Al48Ti36, with its lowest 48 atoms held, in a cell of 1.37 nm² by 25 Å, with a dipole correction. Its k-mesh is 2×2 shifted for structures and 3×3 for energies, which are extrapolated from a Gaussian smearing of 0.2 eV. Each energy had a search for lower electronic states. rev-vdW-DF2's also tested for a magnet, and the other methods have spin only where it found one. Wavenumbers are with the slab held still, so by the reduced mass the stretch of a bond to one of its atoms is too low, by up to about half where that atom is much the lighter. Reactants and products are each at their lowest found, and apart, from runs that aren't among those timed here. Atoms count as bonded within 1.22 times the sum of their covalent radii plus 0.1 Å, and hollows of different stacking aren't told apart.", "search": "The learned potential PET-MAD began 18 scans and 40 guesses with the bonds half made, and refined the lowest, which it also tried at 24 other places. Another learned potential climbed from 32 copies of the lowest tops. DFT tried 3 of the lowest paths, and a lower one may exist. Moves between sites and conformers are taken to be faster than the step. One calculator jumped between all these structures, which is the likely cause of any warning on its trajectory's energy.", "known_errors": ["Against 15 barriers of small molecules on Ru, Rh, Ir and NiAl, derived from measurements (three are those of functionals that match molecular beams, one of them RPBE), the mean absolute error was 0.41 eV (46% of the mean size) in rev-vdW-DF2, 0.50 (55%) in r²SCAN+rVV10, 0.35 (39%) in optB88-vdW and 0.16 (18%) in RPBE. On average rev-vdW-DF2 put the 7 from the gas 0.56 eV (77%) too low, the 5 splittings on the surface 0.29 eV (31%) too low and the 3 recombinations 0.28 eV (22%) too high. In rev-vdW-DF2, 29 differences between them of over 0.2 eV (0.87 on average) were 58% off, and 86% had the right sign. So rev-vdW-DF2 missed our pass mark (0.2 eV and 25%, with differences under 50% off and 85% right in sign). RPBE met it. Trends between faces are barely tested. No measured case had a halogen, a precursor or a large ligand, or was on Mo or a silicide.", "A random 162 steps were searched again on PET-MAD alone, about three times as hard and from another seed. In rev-vdW-DF2 its top was over 0.1 eV lower (about 14% of a typical barrier) in 24, and that much higher in 11. Only 10 of the lower ones were converged saddles that lead to the products, and those were at most 0.5 eV lower.", "As a test of the program alone, VASP made r²SCAN+rVV10 single points on the same structures for 1099 steps of smaller fragments without spin. Its barriers differed from our DFT code's by a mean 0.004 eV (0.6% of their mean size), and by at most 0.03."], "outcome": "The top is a saddle that was converged on DFT's forces, with a negative curvature along its mode. DFT relaxations from its two sides gave the structures before and after it. Those could stop at 0.05 eV/Å, so either may be a shelf and no true minimum.", "top_above_the_reactants_eV": {"rev-vdW-DF2": 1.65, "r²SCAN+rVV10": 1.72, "optB88-vdW": 1.56, "RPBE": 1.61, "range": "0.16 eV, 10% of their mean size (0.16 eV without RPBE)"}, "reaction_energy_eV": {"rev-vdW-DF2": 0.16, "r²SCAN+rVV10": 0.09, "optB88-vdW": 0.15, "RPBE": 0.35, "range": "0.26 eV, 139% of their mean size (0.07 eV without RPBE)", "signs": "agree"}, "rates": {"about": "By transition-state theory, at kT/h over the highest in free energy of the top and the two sides, with no tunnelling, diffusion or count of equivalent paths. Where two fragments meet, a constant is per site, and is to be multiplied by both coverages. The adsorbate's atoms vibrate harmonically on a rigid slab, with imaginary modes and those under 50 cm⁻¹ raised to that, which understates the entropy of what is loosely bound.", "°C": [200, 300, 400], "forward": {"rev-vdW-DF2_zero_point_change_to_the_top_eV": -0.06, "rev-vdW-DF2_prefactor_over_the_top_at_300_°C_per_s": "1.7e+12", "log10_rate_constant_per_s": {"rev-vdW-DF2": [-4.8, -1.8, 0.3], "r²SCAN+rVV10": [-5.5, -2.4, -0.2], "optB88-vdW": [-3.8, -1.0, 1.0], "RPBE": [-4.4, -1.5, 0.6], "range": [1.7, 1.4, 1.2], "range_without_RPBE": [1.7, 1.4, 1.2]}}, "backward": {"rev-vdW-DF2_zero_point_change_to_the_top_eV": 0.0, "rev-vdW-DF2_prefactor_over_the_top_at_300_°C_per_s": "6.9e+12", "log10_rate_constant_per_s": {"rev-vdW-DF2": [-3.1, -0.3, 1.7], "r²SCAN+rVV10": [-4.5, -1.5, 0.7], "optB88-vdW": [-2.2, 0.4, 2.3], "RPBE": [-0.7, 1.7, 3.4], "range": [3.8, 3.2, 2.7], "range_without_RPBE": [2.3, 1.9, 1.6]}}}, "in_rev-vdW-DF2": {"apart": {"CCHCHCHC*": "C to 2 Al and 2 Ti (×2)", "C*": "C to 2 Al and 2 Ti", "CHCHCHC*": "C to 2 Al and 2 Ti (×2); H to 1 Ti"}, "along_the_path": {"before": {"eV_against_the_top_on_the_structures_mesh": -1.64, "parting_C6–C8_Å": 1.44, "bonded": "C to 2 Al and 2 Ti (×2); C to 1 Al"}, "top": {"eV_against_the_top_on_the_structures_mesh": 0.0, "parting_C6–C8_Å": 2.37, "bonded": "C to 2 Al and 2 Ti (×2); C to 1 Al (×2)"}, "after": {"eV_against_the_top_on_the_structures_mesh": -0.79, "parting_C6–C8_Å": 3.18, "bonded": "C to 2 Al and 2 Ti (×2); C to 2 Al"}}, "at_the_top": {"bonds_to_the_slab_Å": {"C1–Ti(s)": [2.06, 2.27], "C1–Al(s)": [2.09, 2.11], "C2–Al(s)": [2.52], "C6–Al(s)": [2.0], "C8–Ti(s)": [1.95, 1.99], "C8–Al(s)": [1.98, 2.05]}, "own_bonds_Å": {"C1–C2": 1.43, "C2–H3": 1.1, "C2–C4": 1.43, "C4–H5": 1.1, "C4–C6": 1.39, "C6–H7": 1.1}, "bader_charge_e": -4.36, "bader_charges_e": {"C1": -1.64, "C2": -0.16, "H3": 0.01, "C4": -0.04, "H5": 0.01, "C6": -0.59, "H7": 0.01, "C8": -1.96}, "work_function_eV": {"clean": 4.29, "with_it": 4.21}, "d_band_centre_of_the_bonded_atoms_when_clean_eV": 1.13, "largest_move_of_a_slab_atom_Å": 0.36, "wavenumbers_cm-1": "225i 115 175 277 325 360 446 471 532 534 604 638 729 779 913 958 1128 1200 1265 1344 1427 2942 2954 3006", "structure_Å": "C1 0.00 0.00 0.37; C2 -0.18 0.29 1.76; H3 -0.62 -0.50 2.38; C4 0.21 1.46 2.49; H5 -0.16 1.46 3.52; C6 0.94 2.56 2.06; H7 0.96 3.38 2.79; C8 -0.11 2.99 -0.02; Ti(s) -0.07 -1.26 -1.27; Ti(s) 0.01 1.50 -1.33; Al(s) -2.09 0.13 0.12; Al(s) 2.06 0.07 0.03; Al(s) 1.91 2.93 0.34; Ti(s) 0.03 4.46 -1.29; Al(s) -2.10 3.01 0.06"}}, "run_times": ["a search for a fragment's poses with the learned potential PET-MAD (92 atoms): 858 s on 16 vCPUs (Intel Xeon).", "a search for a step's saddles with the learned potential PET-MAD (92 atoms): 752 s on 16 vCPUs (AMD EPYC).", "rev-vdW-DF2 search for a saddle and its ends in our DFT code, with the learned potential PET-MAD choosing the steps, 2 runs (92 atoms): 534 to 682 s each on 16 vCPUs (AMD EPYC, Intel Xeon).", "rev-vdW-DF2 relaxation of a slab in our DFT code (84 atoms): 24 s on 16 vCPUs (AMD EPYC).", "rev-vdW-DF2 single point on a slab in our DFT code, with a search for lower electronic states, 3 runs (84 to 92 atoms): 22 to 902 s each on 16 vCPUs (AMD EPYC, Intel Xeon).", "r²SCAN+rVV10 single point on a slab in our DFT code, with a search for lower electronic states, 2 runs (84 to 92 atoms): 85 to 130 s each on 16 vCPUs (AMD EPYC).", "optB88-vdW single point on a slab in our DFT code, with a search for lower electronic states, 2 runs (84 to 92 atoms): 35 to 59 s each on 16 vCPUs (AMD EPYC).", "RPBE single point on a slab in our DFT code, with a search for lower electronic states, 2 runs (84 to 92 atoms): 26 to 307 s each on 16 vCPUs (AMD EPYC, Intel Xeon).", "searches for saddles and their ends with a learned potential, and not DFT (92 atoms): 9 s on one shared H100.", "rev-vdW-DF2 force constants of an adsorbate by finite differences in our DFT code, 2 runs (92 atoms): 314 to 347 s each on 16 vCPUs (AMD EPYC)."]}